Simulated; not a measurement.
{"series": "Core levels after adsorption of PH3 on Ru(0001)", "what_changes": "how the surface is ended", "about": "These values are gathered from the members' own records, and the series may have further members that aren't given here. A pair of members is compared in the methods that have both. The methods disagree on it if two put it in opposite orders, each by more than any stated margin, and it's otherwise too close to tell if one is within that margin. Signs are counted likewise. A percentage is null where the mean size is within the margin. Agreement between methods doesn't show that they're right.", "quantities": [{"quantity": "P 2p3/2 binding energy from the Fermi level, in eV", "methods_and_checks": ["Plane-wave PAW DFT in VASP 6.6.1, as the difference of total energies with and without a core hole, corrected on a surface for the hole's periodic images. Each functional takes the same structure, which r²SCAN+rVV10 in our DFT code relaxed, mostly from a learned potential's proposal. Each element's binding energies are tied to one measured line, so the functionals' agreement on their size shows little, and it's their changes between members that test them. The runs have a frozen core, and on our test molecules r²SCAN's 2p shifts of Al, Si, P and S were on average 6 to 7% larger than all-electron PySCF's, by up to 0.6 eV, and some metals' were off by as large a share or more. A small shift whose initial- and final-state parts nearly cancel can be off by a larger one. A member with unlike atoms of an element gives the sort that its note names. Unless the quantity names an element, that atom can be of another element from one member to the next, as the one that binds comes first. Outside metals each face has its own zero, its vacuum level, so a change of binding energy between faces includes that of their potentials, and spectra wouldn't show it as it stands. Members can differ in their site and coverage, and their own records have the known errors."], "members": [{"member": "bare Ru(0001)", "note": "2p3/2 of P in PH3, bonded to 3 H, and to Ru of the surface; its sort is unchecked against measurements", "r²SCAN": 130.65, "RPBE": 130.63, "PBEsol": 130.55}, {"member": "Ru(0001), with a full layer of H in fcc hollows", "note": "2p3/2 of P in PH3, bonded to 3 H, and to Ru of the surface; its sort is unchecked against measurements", "r²SCAN": 131.1, "RPBE": 131.06, "PBEsol": 131.0}, {"member": "Ru(0001), with a quarter layer of O in hcp hollows (2×2)", "note": "2p3/2 of P in PH3, bonded to 3 H, and to Ru of the surface; its sort is unchecked against measurements", "r²SCAN": 130.5, "RPBE": 130.52, "PBEsol": 130.43}], "agreement": {"margin": 0.1, "all methods": {"on_each_member's_sign": {"agree": 3, "disagree": 0}, "on_each_pair's_order": {"agree": 3, "disagree": 0}}, "RPBE against r²SCAN": {"on_each_member's_sign": {"agree": 3, "disagree": 0}, "on_each_pair's_order": {"agree": 3, "disagree": 0}, "mean_difference": -0.0133, "mean_absolute_difference_as_percent_of_the_mean_size": 0.0, "mean_absolute_difference_in_changes_between_members_as_percent_of_their_mean_size": 10.0}, "PBEsol against r²SCAN": {"on_each_member's_sign": {"agree": 3, "disagree": 0}, "on_each_pair's_order": {"agree": 3, "disagree": 0}, "mean_difference": -0.09, "mean_absolute_difference_as_percent_of_the_mean_size": 0.1, "mean_absolute_difference_in_changes_between_members_as_percent_of_their_mean_size": 5.0}}}, {"quantity": "shift from free PH3's P bonded to 3 H, in eV", "methods_and_checks": ["Plane-wave PAW DFT in VASP 6.6.1, as the difference of total energies with and without a core hole, corrected on a surface for the hole's periodic images. Each functional takes the same structure, which r²SCAN+rVV10 in our DFT code relaxed, mostly from a learned potential's proposal. Each element's binding energies are tied to one measured line, so the functionals' agreement on their size shows little, and it's their changes between members that test them. The runs have a frozen core, and on our test molecules r²SCAN's 2p shifts of Al, Si, P and S were on average 6 to 7% larger than all-electron PySCF's, by up to 0.6 eV, and some metals' were off by as large a share or more. A small shift whose initial- and final-state parts nearly cancel can be off by a larger one. A member with unlike atoms of an element gives the sort that its note names. Unless the quantity names an element, that atom can be of another element from one member to the next, as the one that binds comes first. Outside metals each face has its own zero, its vacuum level, so a change of binding energy between faces includes that of their potentials, and spectra wouldn't show it as it stands. Members can differ in their site and coverage, and their own records have the known errors."], "members": [{"member": "bare Ru(0001)", "note": "2p3/2 of P in PH3, bonded to 3 H, and to Ru of the surface; counted from free PH3's P bonded to 3 H; its sort is unchecked against measurements", "r²SCAN": -1.34, "RPBE": -1.54, "PBEsol": -1.32}, {"member": "Ru(0001), with a full layer of H in fcc hollows", "note": "2p3/2 of P in PH3, bonded to 3 H, and to Ru of the surface; counted from free PH3's P bonded to 3 H; its sort is unchecked against measurements", "r²SCAN": -0.93, "RPBE": -1.14, "PBEsol": -1.01}, {"member": "Ru(0001), with a quarter layer of O in hcp hollows (2×2)", "note": "2p3/2 of P in PH3, bonded to 3 H, and to Ru of the surface; counted from free PH3's P bonded to 3 H; its sort is unchecked against measurements", "r²SCAN": -1.33, "RPBE": -1.5, "PBEsol": -1.3}], "agreement": {"margin": 0.1, "all methods": {"on_each_member's_sign": {"agree": 3, "disagree": 0}, "on_each_pair's_order": {"agree": 2, "disagree": 0, "too_close_to_tell": 1}}, "RPBE against r²SCAN": {"on_each_member's_sign": {"agree": 3, "disagree": 0}, "on_each_pair's_order": {"agree": 2, "disagree": 0, "too_close_to_tell": 1}, "mean_difference": -0.193, "mean_absolute_difference_as_percent_of_the_mean_size": 16.1, "mean_absolute_difference_in_changes_between_members_as_percent_of_their_mean_size": 9.8}, "PBEsol against r²SCAN": {"on_each_member's_sign": {"agree": 3, "disagree": 0}, "on_each_pair's_order": {"agree": 2, "disagree": 0, "too_close_to_tell": 1}, "mean_difference": -0.01, "mean_absolute_difference_as_percent_of_the_mean_size": 3.6, "mean_absolute_difference_in_changes_between_members_as_percent_of_their_mean_size": 26.8}}}, {"quantity": "shift from the substrate's own line, of a surface atom that the species has changed, in eV", "methods_and_checks": ["Plane-wave PAW DFT in VASP 6.6.1, as the difference of total energies with and without a core hole, corrected on a surface for the hole's periodic images. Each functional takes the same structure, which r²SCAN+rVV10 in our DFT code relaxed, mostly from a learned potential's proposal. Each element's binding energies are tied to one measured line, so the functionals' agreement on their size shows little, and it's their changes between members that test them. The runs have a frozen core, and on our test molecules r²SCAN's 2p shifts of Al, Si, P and S were on average 6 to 7% larger than all-electron PySCF's, by up to 0.6 eV, and some metals' were off by as large a share or more. A small shift whose initial- and final-state parts nearly cancel can be off by a larger one. A member with unlike atoms of an element gives the sort that its note names. Unless the quantity names an element, that atom can be of another element from one member to the next, as the one that binds comes first. Outside metals each face has its own zero, its vacuum level, so a change of binding energy between faces includes that of their potentials, and spectra wouldn't show it as it stands. Members can differ in their site and coverage, and their own records have the known errors."], "members": [{"member": "bare Ru(0001)", "note": "3d5/2 of surface Ru bonded to 9 Ru, and to P of the species; its sort is unchecked against measurements", "r²SCAN": -0.28, "RPBE": -0.27, "PBEsol": -0.28}, {"member": "Ru(0001), with a full layer of H in fcc hollows", "note": "3d5/2 of surface Ru bonded to 3 H and 9 Ru, and to P of the species; its sort is unchecked against measurements", "r²SCAN": 0.02, "RPBE": 0.01, "PBEsol": -0.03}, {"member": "Ru(0001), with a quarter layer of O in hcp hollows (2×2)", "note": "3d5/2 of surface Ru bonded to 9 Ru, and to P of the species; its sort is unchecked against measurements", "r²SCAN": -0.36, "RPBE": -0.33, "PBEsol": -0.34}], "agreement": {"margin": 0.1, "all methods": {"on_each_member's_sign": {"agree": 2, "disagree": 0, "too_close_to_tell": 1}, "on_each_pair's_order": {"agree": 2, "disagree": 0, "too_close_to_tell": 1}}, "RPBE against r²SCAN": {"on_each_member's_sign": {"agree": 2, "disagree": 0, "too_close_to_tell": 1}, "on_each_pair's_order": {"agree": 2, "disagree": 0, "too_close_to_tell": 1}, "mean_difference": 0.01, "mean_absolute_difference_as_percent_of_the_mean_size": 7.6, "mean_absolute_difference_in_changes_between_members_as_percent_of_their_mean_size": 10.5}, "PBEsol against r²SCAN": {"on_each_member's_sign": {"agree": 2, "disagree": 0, "too_close_to_tell": 1}, "on_each_pair's_order": {"agree": 2, "disagree": 0, "too_close_to_tell": 1}, "mean_difference": -0.01, "mean_absolute_difference_as_percent_of_the_mean_size": 10.6, "mean_absolute_difference_in_changes_between_members_as_percent_of_their_mean_size": 18.4}}}]}